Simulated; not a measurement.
{"formula": "Ti2Te3", "space_group": "P2_1/m", "property": "magnetic ordering temperature, exchange couplings and magnons", "method": {"name": "r²SCAN linear response, with a classical Monte Carlo", "program": "The DFT code and UppASD 6.0.2"}, "notes": ["These values belong to the calculated collinear order, which may well not be the real one, and another order would have others.", "The spins are turned slightly, with all the electrons free to relax, and the energy is mapped on E = −Σ J e·e over pairs of unit vectors, so a positive J favours parallel spins.", "The Curie–Weiss temperature is much rougher than an ordering temperature, and can have the wrong sign where couplings compete.", "A coupling's neighbours are the number of such pairs that an atom of its first site has, on average.", "An element's sites are numbered as they come in the structure.", "The values leave out spin–orbit coupling.", "The remaining notes are on the crystal's structure and ground state.", "r²SCAN+rVV10 can give a metal moments that are too large, or that the real one lacks, and can choose the wrong order."], "caution": "Some of these results are doubtful; see the notes after them.", "values": {"curie_temperature_K": 159, "mean_field_temperature_K": 509, "curie_weiss_temperature_K": 506, "model_keeps_the_order": true, "magnon_bandwidth_meV": 583, "spin_wave_stiffness_meV_Å2": 270, "exchange_stiffness_pJ_per_m": 1.7, "mean_spins_with_what_they_induce_μB": {"Ti1": 0.88, "Ti2": 1.11}, "chief_couplings": [{"pair": "Ti1–Ti2", "distance_Å": 3.4, "neighbours": 1, "J_meV": 4.5}, {"pair": "Ti2–Ti2", "distance_Å": 3.45, "neighbours": 2, "J_meV": 72.6}, {"pair": "Ti2–Ti2", "distance_Å": 3.84, "neighbours": 2, "J_meV": -9.1}, {"pair": "Ti2–Ti2", "distance_Å": 4.59, "neighbours": 2, "J_meV": 3.8}, {"pair": "Ti2–Ti2", "distance_Å": 6.43, "neighbours": 2, "J_meV": -6.9}, {"pair": "Ti1–Ti1", "distance_Å": 3.54, "neighbours": 2, "J_meV": 61.9}, {"pair": "Ti1–Ti1", "distance_Å": 3.84, "neighbours": 2, "J_meV": 0.8}]}, "structure": {"cell": {"a": 7.032, "b": 3.835, "c": 9.749, "beta": 103.41}, "sites": [["Ti", "2e", 0.1207, 0.25, 0.1475], ["Ti", "2e", 0.2973, 0.25, 0.5034], ["Te", "2e", 0.5214, 0.25, 0.3092], ["Te", "2e", 0.7428, 0.25, 0.0073], ["Te", "2e", 0.9709, 0.25, 0.6559]], "relaxed_in": "r²SCAN+rVV10", "starting_structure": "a calculated one from the Open Quantum Materials Database"}, "ground_state": {"method": "r²SCAN+rVV10", "program": "dft", "energy_above_hull_meV_per_atom": 0, "magnetic_order": "ferromagnetic", "kind_of_order_is_decided_in_this_method": false}, "notes_on_the_results": {"notes": ["In this calculation it is a metal.", "All of one atom's couplings add up to: Ti1 +133, Ti2 +130 meV. The model fades them out between 12 and 24 Å, and each sum is of the faded ones, though the chief couplings are given whole.", "In the model this order is stable against every small turn, so no spiral, canting or other order lies lower.", "Moments this small change their size as they turn, which the model leaves out, so the temperatures may be wrong by a factor of two or more.", "The magnons are from linear spin-wave theory without anisotropy. Their stiffness is the geometric mean of three principal values that run from 160 to 390 meV Å². The higher magnons would be broadened by the electrons' spin flips. The model holds these small moments at a fixed size, so its magnons may be far off.", "The response is on a k-mesh of 378 points, with a smearing of 0.1 eV.", "A metal's distant couplings converge slowly. In our test on 142 metals of up to 16 atoms, by the force theorem, a k-mesh 1.5 times as fine, with the couplings faded out by 36 Å, changed the mean-field temperature by a median 1%. It changed those stiffnesses and magnon speeds that we would give as values by a median 3%, and one in ten by over 14%, and it reversed the order's stability against small turns in 9 of the metals.", "The remaining notes are on the crystal's structure and ground state.", "The magnetic order is undecided, since the lowest states are too close to rank with confidence."]}, "run_times": {"this_property": ["r²SCAN single point (10 atoms, 60 k-points, spin-polarised, light settings): 11 s on 4 vCPUs (AMD EPYC).", "r²SCAN single point with exchange couplings (10 atoms, 378 k-points, spin-polarised): 5.0 min on 16 vCPUs (Intel Xeon).", "UppASD, classical Heisenberg Monte Carlo temperature scan with the model's ground state and spin waves (4 spins and 1,792 couplings per cell, supercells of some thousands of spins): 7.5 min on 2 vCPUs (AMD EPYC).", "Together these used 96 vCPU-minutes."]}}